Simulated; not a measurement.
{"material": "amorphous Ge₃₆Te₃₅Se₂₉", "nominal_atomic_percent": {"Ge": 36.0, "Se": 29.0, "Te": 35.0}, "how_its_cells_were_made": "A learned potential (a NEP) cooled 6 melts of about 100 atoms (starting temperature 1200 K) at 0.7 K/ps, under 0.3 GPa, and another, PET-MAD, annealed them. VASP, in r²SCAN+rVV10 without spin, then relaxed each glass's atoms and volume at 0 K. The melts were cooled under a load, which was chosen to bring six trial glasses near their measured densities. So fast a quench leaves more disorder than a real glass has, and the composition may really crystallise or unmix.", "cell": "Number 6 of 6. One cell's values scatter about the glass's.", "atoms_in_the_cell": {"Ge": 36, "Se": 29, "Te": 35}, "structure": {"method": "A learned potential's quench, last relaxed in r²SCAN+rVV10 by our DFT code.", "cubic_cell_side_angstrom": 14.799, "positions_angstrom": {"Ge": [[10.53, 14.34, 8.06], [9.29, 11.77, 2.21], [6.7, 9.04, 14.46], [13.49, 6.69, 14.43], [7.14, 5.81, 1.38], [5.7, 4.46, 12.99], [11.54, 13.03, 4.47], [3.57, 13.34, 11.34], [8.79, 2.57, 0.64], [10.03, 8.05, 1.02], [1.08, 5.15, 12.17], [6.26, 1.88, 13.08], [7.68, 2.6, 2.88], [10.65, 9.2, 9.83], [7.89, 8.7, 7.46], [10.87, 6.19, 7.97], [1.38, 11.11, 5.8], [1.09, 4.45, 3.75], [14.71, 13.68, 13.59], [3.42, 14.03, 13.88], [2.58, 13.3, 2.84], [0.41, 11.54, 9.53], [4.43, 8.08, 5.84], [3.26, 13.72, 6.64], [1.83, 1.51, 4.53], [12.49, 1.72, 11.08], [5.66, 6.44, 9.26], [11.12, 9.31, 6.14], [12.18, 12.57, 8.68], [3.41, 2.05, 10.7], [12.11, 5.44, 11.04], [7.26, 13.28, 14.53], [13.57, 4.6, 9.18], [1.36, 7.87, 4.52], [2.2, 5.39, 9.96], [7.23, 0.81, 6.11]], "Se": [[14.21, 13.74, 9.04], [14.58, 6.14, 4.75], [8.59, 1.29, 13.43], [3.61, 7.39, 9.89], [12.13, 4.32, 7.28], [9.53, 13.79, 0.89], [8.4, 7.39, 2.64], [8.53, 4.77, 14.55], [12.01, 11.11, 10.53], [14.39, 2.45, 9.79], [12.32, 8.11, 8.11], [9.95, 5.77, 10.11], [7.06, 8.37, 9.63], [7.2, 0.43, 3.72], [1.14, 14.77, 6.22], [11.71, 6.38, 1.19], [9.53, 10.42, 7.81], [5.46, 7.08, 0.24], [2.17, 8.77, 6.67], [3.08, 3.46, 8.82], [0.47, 6.06, 8.44], [3.63, 12.14, 4.75], [3.47, 0.69, 3.02], [1.93, 0.25, 10.67], [5.93, 4.25, 2.73], [5.42, 0.34, 0.08], [9.15, 12.23, 4.51], [12.84, 7.38, 12.21], [2.82, 3.58, 5.14]], "Te": [[14.38, 2.37, 3.55], [6.98, 12.06, 12.14], [1.19, 11.83, 12.19], [9.66, 3.46, 4.32], [5.7, 0.72, 10.79], [5.27, 5.83, 6.74], [5.17, 10.07, 12.64], [3.13, 3.42, 12.92], [8.02, 13.69, 7.69], [4.74, 1.04, 6.93], [14.51, 4.29, 0.16], [7.99, 3.23, 6.61], [12.86, 11.38, 6.43], [11.26, 10.07, 1.97], [1.36, 0.67, 14.71], [6.78, 11.13, 1.47], [14.12, 12.06, 0.79], [2.14, 7.59, 12.82], [11.47, 0.49, 5.88], [11.79, 0.03, 2.08], [3.68, 7.38, 3.44], [14.76, 13.38, 3.11], [3.38, 11.95, 0.79], [3.04, 11.86, 8.42], [11.84, 3.58, 12.8], [2.04, 5.08, 1.4], [11.24, 2.71, 1.51], [9.0, 6.64, 6.24], [12.43, 14.42, 12.6], [10.2, 1.38, 9.88], [0.45, 8.5, 0.08], [6.59, 4.33, 10.41], [6.25, 9.93, 5.86], [9.02, 8.46, 13.45], [0.29, 9.91, 3.54]]}}, "density": {"method": "The volume that VASP's r²SCAN+rVV10 gave after the learned potential's quench.", "known_error": "It was about 4% under the measured density in 32 chalcogenide glasses and films.", "g_per_cm3": 4.8}, "thermal_conductivity": {"method": "Calculated by the harmonic theory of Allen and Feldman, in r²SCAN+rVV10 without spin, by our plane-wave PAW DFT code. That relaxed the cell's atoms again at its volume, to 0.003 eV/Å, and found its force constants by perturbation theory, at 300 eV and Γ. They were interpolated to 4×4×4 wavevectors, with the long-ranged forces of the Born charges. A mode's diffusivity sums its couplings to the others by the heat flux, and we gave that sum's delta function a Gaussian's standard deviation of 0.34 meV, which is four spacings of the lower half of the modes. The modes have Bose–Einstein statistics, and the structure is frozen at every temperature. Anharmonicity, the long free paths of sound waves, any electrons' heat and a film's interfaces are left out.", "known_error": "It usually reads low, and it failed its check on changes. For about 35 chalcogenide glasses and films at room temperature, it gave a median of about 0.75 of the measured value, and 0.6 to 1.15 for eight in ten. Most bulk selenides read about 0.7, as did Ge₂Sb₂Te₅, the best-measured film, while one laboratory's films and two Te-rich glasses mostly read high. It followed the changes among bulk Ge–Ga–Se glasses, but among like tellurides it did worse than assuming none. Other temperatures are unchecked, and many such glasses soften or crystallise below 600 K.", "cautions": ["Some of these results are doubtful; see the notes after them."], "at_300_k_w_per_m_k": 0.132, "along_x_y_and_z_at_300_k_w_per_m_k": [0.134, 0.143, 0.117], "by_temperature_w_per_m_k": {"100 K": 0.121, "150 K": 0.127, "200 K": 0.13, "250 K": 0.131, "300 K": 0.132, "400 K": 0.132, "500 K": 0.133, "600 K": 0.133}, "notes_on_the_results": {"cautions": ["In this cell, some interpolated modes away from Γ are imaginary, and are left out."]}}, "dielectric_response": {"method": "Perturbation theory in r²SCAN+rVV10 by our DFT code, on one shifted k-point, with the ions' part from the harmonic modes at Γ. One soft mode can dominate that part in a cell.", "known_error": "These weren't checked against measurements, and defect levels in a quenched cell's gap can inflate them. In 99 chalcogenide cells the electronic constant was a median 6% above that of a method in VASP, and the static one 9%. In this cell, the program warned that the k-points may be too few for this response.", "electronic_dielectric_constant": 10.5, "static_dielectric_constant": 19.6, "mean_born_charges_e": {"Ge": 2.16, "Se": -1.56, "Te": -0.93}}, "run_times": ["r²SCAN+rVV10 relaxation, perturbation theory with a field and Allen–Feldman sums in our DFT code (100 atoms): 1,016 s on 16 vCPUs (AMD EPYC)."]}